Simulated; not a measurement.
{"formula": "Ni2Rh4GaAl", "space_group": "P4/mmm", "property": "Bader charges", "method": {"name": "r²SCAN, with Bader's analysis of the density", "program": "our DFT code", "known_error": "In our tests on over 100 crystals, our DFT code's and VASP's mean charges of an element differed by 0.01 e in the median, and by about 0.3 e at most, in perchlorates, where our DFT code's match a calculation with all the electrons."}, "notes": ["A Bader charge is not an oxidation state: in a salt it's usually smaller, and in an alloy it also counts how the atoms share the space.", "Our own script averages the atoms' charges, and gives any maximum of the density on a bond between two like atoms of a non-metal or metalloid to those atoms.", "Electrons between the atoms, as in an electride, count as an atom's unless the density has a maximum there.", "The remaining notes are on the crystal's structure and ground state.", "r²SCAN can give a metal moments that are too large, or that the real one lacks, and can choose the wrong order."], "values": {"mean_charges_e": {"Ni": 0.27, "Rh": -0.8, "Ga": 0.61, "Al": 2.02}, "mean_basin_volumes_Å3": {"Ni": 10.3, "Rh": 16.7, "Ga": 10.7, "Al": 5.2}}, "structure": {"cell": {"a": 4.18, "c": 5.917}, "sites": [["Ni", "1a", 0, 0, 0], ["Ni", "1d", 0.5, 0.5, 0.5], ["Rh", "4i", 0, 0.5, 0.2489], ["Ga", "1b", 0, 0, 0.5], ["Al", "1c", 0.5, 0.5, 0]], "relaxed_in": "r²SCAN", "starting_structure": "a calculated one from the Open Quantum Materials Database"}, "ground_state": {"method": "r²SCAN", "program": "our DFT code", "energy_above_hull_meV_per_atom": 10, "magnetic_order": "ferromagnetic"}, "run_times": {"this_property": ["Our DFT code, r²SCAN single point with Bader charges (8 atoms, 864 k-points, spin-polarised): 1.7 min on 4 vCPUs (AMD EPYC)."]}}